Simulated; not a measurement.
{"formula": "SrIn2NpCl8", "space_group": "P2/m", "property": "relaxed structure and formation energy", "method": {"name": "r²SCAN+rVV10", "program": "dft", "known_error": "On compounds of Pa to Cm in our tests, with or without rVV10, it missed over 50 measured formation enthalpies by 0.07 to 0.08 eV per atom and 147 volumes by 2.2% on average."}, "notes": ["A learned potential took the relaxation's first steps, and DFT finished it. No distortion of lower symmetry was looked for, except any that an order of spins or orbitals brings, so the crystal may be unstable against one.", "The values with spin–orbit coupling rest on a further run, with no atom moved and the spins started along c. All the others leave it out. With Pa to Cm we haven't tested the coupling's effect on the formation energy against measurement, and it can differ much between functionals and between programs.", "The hull is built from a list of measured and predicted phases of these elements, in the same method. Most of those were relaxed by a learned potential and then loosely by DFT, which in a few left the potential's cell as it was.", "In our tests the cohesive energies of Th to Cm missed by up to 1 eV per atom.", "The states at the Fermi level are averaged over about 0.1 eV.", "A label such as Cl1 counts that element's sites, in the structure's order.", "Our list of phases has no other structure of this formula, so none was compared.", "A partly filled 5f shell has several states in r²SCAN, and a calculation can end in one that is up to 0.1 eV per atom above the lowest, with another gap and another ranking of the magnetic orders. In our tests, r²SCAN's volumes for metals with moments on uranium, plutonium or americium ran from 6% too small to 15% too large.", "The moments on neptunium are the spins alone, without the orbital moment, which opposes the spin and is usually as large or larger. The real moments on neptunium, and their order, may be quite different, and in many such metals they vanish.", "Neptunium has no stable isotope, so this crystal is radioactive.", "Without a U, r²SCAN+rVV10 can turn an insulating oxide or halide with moments into a metal.", "r²SCAN+rVV10 can give a metal moments that are too large, or that the real one lacks, and can choose the wrong order."], "caution": "Some of these results are doubtful; see the notes after them.", "values": {"formation_energy_eV_per_atom": -1.956, "energy_above_hull_meV_per_atom": 122, "cohesive_energy_eV_per_atom": 3.84, "band_gap_eV": 0.0, "states_at_fermi_level_per_eV_per_atom": 0.32, "unenhanced_sommerfeld_coefficient_mJ_per_K2_per_mol_of_atoms": 0.76, "density_g_per_cm3": 4.25, "volume_Å3_per_atom": 27.28, "magnetic_order": "ferromagnetic", "kind_of_order_is_decided_in_this_method": false, "net_moment_μB_per_formula_unit": 3.07, "formation_energy_with_spin_orbit_eV_per_atom": -1.938, "band_gap_with_spin_orbit_eV": 0.0, "states_at_fermi_level_with_spin_orbit_per_eV_per_atom": 0.36, "dimensions_of_bonding": 3, "is_polar": false, "nearest_neighbours_Å": {"Np–Cl": 2.83, "In–Cl": 2.95, "Sr–Cl": 2.97}, "neighbours": {"Sr": "8 Cl (2 at 2.97, 2 at 2.98 and 4 at 3.05 Å) [SrCl₈ cube]", "In": "8 Cl at 2.95 to 3.12 Å [InCl₈ cube]", "Np": "8 Cl (4 at 2.83, 2 at 2.88 and 2 at 2.91 Å) [NpCl₈ cube]", "Cl1": "2 In at 2.95 Å and 2 Sr at 2.97 and 2.98 Å", "Cl2": "2 Np at 2.88 and 2.91 Å and 2 In at 3.12 Å", "Cl3": "1 Np at 2.83 Å, 2 In at 3.03 and 3.05 Å and 1 Sr at 3.05 Å"}, "lowest_mixture_of_other_formulas": [{"formula": "In7Cl9", "space_group": "Pa-3", "share_of_atoms": 0.333, "formation_energy_eV_per_atom": -1.137, "structure_is_from": "the Materials Project"}, {"formula": "NpCl3", "space_group": "P6_3/m", "share_of_atoms": 0.333, "formation_energy_eV_per_atom": -2.533, "structure_is_from": "the Materials Project"}, {"formula": "SrCl2", "space_group": "Pnma", "share_of_atoms": 0.25, "formation_energy_eV_per_atom": -2.932, "structure_is_by_analogy": true}, {"formula": "InCl3", "space_group": "C2/m", "share_of_atoms": 0.083, "formation_energy_eV_per_atom": -1.461, "structure_is_by_analogy": true}], "energy_above_that_mixture_meV_per_atom": 122}, "structure": {"cell": {"a": 4.829, "b": 9.717, "c": 6.978, "beta": 89.99}, "sites": [["Sr", "1a", 0, 0, 0], ["In", "2l", 0.5, 0.2444, 0.5], ["Np", "1b", 0, 0.5, 0], ["Cl", "2m", 0.501, 0, 0.2496], ["Cl", "2n", 0.4966, 0.5, 0.2288], ["Cl", "4o", -0.0021, 0.2637, 0.7634]], "relaxed_in": "r²SCAN+rVV10", "before_relaxation": {"source": "a calculated one from the Alexandria database", "space_group": "P2/m", "cell": {"a": 7.012, "b": 8.725, "c": 7.109, "beta": 92.98}, "sites": [["Sr", "1a", 0, 0, 0], ["In", "2l", 0.5, 0.2453, 0.5], ["Np", "1b", 0, 0.5, 0], ["Cl", "2m", 0.327, 0, 0.2642], ["Cl", "2n", 0.312, 0.5, 0.2047], ["Cl", "4o", 0.1355, 0.2737, 0.793]]}}, "notes_on_the_results": {"notes": ["The crystal's relaxation moved far from the starting structure.", "The crystal's structure is within 0.1 Å of space group Pmmm.", "Through its 8 Cl, Sr shares edges with 2 Sr, 8 In and 2 Np. Through its 8 Cl, In shares edges with 4 Sr, 4 In and 4 Np. Through its 8 Cl, Np shares edges with 2 Sr, 8 In and 2 Np.", "The crystal's strongest bonds, judged by their lengths, formed layers before its relaxation, and now form a three-dimensional network. A bond that joins them, Np–Cl, has shortened from 5.11 to 2.88 Å.", "The formation energy is relative to fcc Sr (ferromagnetic in r²SCAN+rVV10, unlike the real metal; the moments lower that metal by about 8 meV per Sr atom), fcc In, α-Np and Cl₂ molecules.", "The SrCl₂ in the mixture lies 9 meV per atom below a measured form, which is in space group Fm-3m (COD 1541509).", "The magnetic order is undecided, since the lowest states are too close to rank with confidence.", "The magnetic order is in doubt, since the runs that ranked the orders may have filled the orbitals differently.", "Its Fermi level lies about 0.3 eV below a gap of about 1.2 eV, with 1 hole between them for every 12 atoms. DFT can miss strong correlation in the 5f bands of neptunium, so the real states at the Fermi level may be quite different."]}, "run_times": {"relaxation_and_ground_state": ["The learned potential PET-OMat, first guess at the structure, which DFT may not use (12 atoms): 6 s on 4 vCPUs (AMD EPYC).", "r²SCAN+rVV10 single point (12 atoms, 24 k-points, spin-polarised): 70 s on 4 vCPUs (Intel Xeon).", "r²SCAN+rVV10 single point, 20 runs (spin-polarised, light settings): from 31 s (12 atoms, 48 k-points) to 91 s (24 atoms, 36 k-points) on 16 vCPUs (Intel Xeon), summing to 17 min.", "r²SCAN+rVV10 single point (24 atoms, 140 k-points, spin-polarised): 7.2 min on 32 vCPUs (Intel Xeon).", "r²SCAN+rVV10 relaxation, unconverged (12 atoms, 24 k-points, spin-polarised, 31 steps): 10 min on 16 vCPUs (Intel Xeon).", "r²SCAN+rVV10 relaxation, 6 runs (spin-polarised): from 86 s (12 atoms, 36 k-points, 6 steps) to 8.8 min (24 atoms, 60 k-points, 8 steps) on 16 vCPUs (Intel Xeon), summing to 33 min.", "r²SCAN+rVV10 relaxation, 3 runs (24 atoms, spin-polarised): from 21 min (60 k-points, 9 steps) to 76 min (140 k-points, 8 steps) on 32 vCPUs (Intel Xeon), summing to 2.3 h.", "r²SCAN+rVV10 single point with band energies, 3 runs (12 atoms, 280 k-points, spin-polarised): from 2.5 min (bands at 34 k-points) to 4.1 min (bands at 228 k-points) on 16 vCPUs (Intel Xeon), summing to 9.7 min.", "r²SCAN+rVV10 single point with density of states (12 atoms, 72 k-points, 576-point k-mesh for the density of states, spin-polarised): 62 s on 16 vCPUs (Intel Xeon).", "r²SCAN+rVV10+SOC single point with density of states (12 atoms, 72 k-points, 576-point k-mesh for the density of states): 10 min on 16 vCPUs (Intel Xeon).", "Together these used 100 vCPU-hours."]}}